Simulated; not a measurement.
{"formula": "CuGeO3", "space_group": "R-3", "property": "surface energy and band edges", "of": {"face": "(1 0 -1 1)", "termination": "Cu, with 2 O at 1.09 Å beneath it as cut"}, "method": {"name": "r²SCAN on a slab", "program": "dft"}, "notes": ["The cut isn't flat, but goes round some atoms.", "The cut breaks 8.0 Cu–O (1.92 Å) bonds per nm², for the two new faces together.", "The slab is bare and stoichiometric. A learned potential (PET-OMat) chose its cut and starting positions, from which r²SCAN relaxed it, with its middle held.", "The remaining notes are on the crystal's structure and ground state.", "r²SCAN can choose the wrong magnetic order, or give one to a crystal that really has none."], "caution": "Some of these results are doubtful; see the notes after them.", "structure": {"cell": {"a": 14.896, "c": 7.981}, "sites": [["Cu", "18f", 0.0098, 0.4101, 0.4479], ["Ge", "18f", 0.0412, 0.8207, 0.5356], ["O", "18f", 0.0104, 0.7073, 0.4226], ["O", "18f", 0.0469, 0.5474, 0.3734], ["O", "18f", 0.0732, 0.1826, 0.4002]], "relaxed_in": "r²SCAN", "starting_structure": "a calculated one from the Materials Cloud three-dimensional crystals database, as copied in the data set Massive Atomic Diversity", "slab": {"atoms": 180, "thickness_A": 20.4, "surface_cell": {"a": 10.11, "b": 14.9, "gamma": 90.0}}}, "values": {"surface_energy_J_per_m2": null, "ionisation_energy_eV": null, "electron_affinity_eV": null}, "ground_state": {"method": "r²SCAN", "program": "dft", "energy_above_hull_meV_per_atom": 53, "magnetic_order": "antiferromagnetic"}, "notes_on_the_results": {"notes": ["The slab, or the cell that it's set against, may not have kept the crystal's state of spins and orbitals, since the slab has under a quarter of that cell's gap. So its figures are unreliable, and none is given as a value.", "The remaining notes are on the crystal's structure and ground state.", "Another structure of this formula, a measured one (COD 1539510) in space group Pmma, lies 17 meV per atom below the crystal.", "Without a U, the gap in r²SCAN of a compound with moments on an open d shell can be several times too narrow."], "on_the_method": {"known_error": "None applies, since it gives no value."}}, "run_times": {"this_property": ["The learned potential PET-OMat, first guess at the structure, which DFT may not use (60 atoms): 12 s on 4 vCPUs (AMD EPYC).", "The learned potential PET-OMat, screening and relaxations of candidate slabs, 6 runs: from 8 s (at most 96 atoms) to 23 min (at most 196 atoms, 9 faces) on 16 vCPUs (AMD EPYC), summing to 31 min.", "r²SCAN relaxation in a fixed cell, 10 runs (spin-polarised, cell with vacuum): from 5.5 min (120 atoms, 4 k-points, 7 steps) to 15 min (180 atoms, 9 k-points, 7 steps) on 16 vCPUs (AMD EPYC), summing to 95 min.", "r²SCAN relaxation in a fixed cell (180 atoms, 12 k-points, spin-polarised, cell with vacuum, 4 steps): 6.1 min on 32 vCPUs (AMD EPYC).", "r²SCAN single point, 17 runs (spin-polarised): from 36 s (60 atoms, 16 k-points) to 12 min (180 atoms, 4 k-points, cell with vacuum) on 16 vCPUs, summing to 64 min.", "r²SCAN single point (180 atoms, 24 k-points, spin-polarised, cell with vacuum): 18 min on 32 vCPUs (Intel Xeon).", "r²SCAN single point with band energies (180 atoms, 24 k-points, bands at 14 k-points, spin-polarised, cell with vacuum): 29 min on 32 vCPUs (Intel Xeon).", "r²SCAN single point with band energies, 5 runs (spin-polarised): from 17 s (60 atoms, 2×2×2 k-mesh, bands at 1 k-point) to 13 min (180 atoms, 9 k-points, bands at 14 k-points, cell with vacuum) on 16 vCPUs (AMD EPYC), summing to 44 min.", "HSE06 single point (60 atoms, 2×2×2 k-mesh, spin-polarised): 41 s on 32 vCPUs (AMD EPYC).", "HSE06 single point, 2 runs (120 atoms, 2 k-points, spin-polarised, cell with vacuum): 5.9 to 6.1 h each on 32 vCPUs (Intel Xeon).", "HSE06 single point, with its SCF unconverged, 3 runs (120 atoms, 4 k-points, spin-polarised, cell with vacuum): 1.7 to 4.4 h each on 32 vCPUs (Intel Xeon), summing to 8.4 h.", "HSE06 single point, out of memory (120 atoms, 4 k-points, spin-polarised, cell with vacuum): 78 s on 16 vCPUs (AMD EPYC).", "Together these used 743 vCPU-hours.", "These runs were for 5 cuts of its faces together."]}}